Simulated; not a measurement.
{"formula": "Sc3RuAl3Ge2", "space_group": "P-62m", "property": "relaxed structure and formation energy", "method": {"name": "r²SCAN", "program": "dft", "known_error": "On alloys and other crystals with few anions or none in our tests, it missed measured formation enthalpies by 0.05 eV per atom and volumes by 1.5% on average. Its competing phases and elements may have used any of our builds. Put on one zero, their energies agreed within 0.13 meV per atom in nine of ten, but about one magnetic run in fifty ended in another state."}, "notes": ["A learned potential took the relaxation's first steps, and DFT finished it. No distortion of lower symmetry was looked for, except any that an order of spins or orbitals brings, so the crystal may be unstable against one.", "The hull is built from a list of measured and predicted phases of these elements, in the same method. Most of those were relaxed by a learned potential and then loosely by DFT, which in a few left the potential's cell as it was.", "In our tests the cohesive energies of 22 transition metals missed by 0.4 eV per atom on average, and a compound carries its elements' errors in proportion.", "The states at the Fermi level are averaged over about 0.1 eV.", "The formation energy is relative to hcp Sc (ferromagnetic in r²SCAN, unlike the real metal; the moments lower that metal by about 40 meV per Sc atom), hcp Ru, fcc Al and diamond Ge.", "Our list of phases has no other structure of this formula, so none was compared."], "structure": {"cell": {"a": 6.659, "c": 4.081}, "sites": [["Sc", "3f", 0.4187, 0, 0], ["Ru", "1a", 0, 0, 0], ["Al", "3g", 0.7659, 0, 0.5], ["Ge", "2d", "1/3", "2/3", 0.5]], "relaxed_in": "r²SCAN", "before_relaxation": {"source": "a calculated one from the Alexandria database", "space_group": "P-62m", "cell": {"a": 6.695, "c": 4.089}, "sites": [["Sc", "3f", 0.419, 0, 0], ["Ru", "1a", 0, 0, 0], ["Al", "3g", 0.7651, 0, 0.5], ["Ge", "2d", "1/3", "2/3", 0.5]]}}, "values": {"formation_energy_eV_per_atom": -0.849, "energy_above_hull_meV_per_atom": 0, "cohesive_energy_eV_per_atom": 4.95, "band_gap_eV": 0.0, "states_at_fermi_level_per_eV_per_atom": 0.23, "unenhanced_sommerfeld_coefficient_mJ_per_K2_per_mol_of_atoms": 0.54, "density_g_per_cm3": 4.9, "volume_Å3_per_atom": 17.41, "magnetic_order": "none", "dimensions_of_bonding": 3, "is_polar": false, "nearest_neighbours_Å": {"Ru–Al": 2.57, "Al–Ge": 2.61, "Sc–Ru": 2.79}, "neighbours": {"Sc": "1 Ru at 2.79 Å, 4 Ge at 2.86 Å, 6 Al (2 at 3.08 and 4 at 3.17 Å) and 4 Sc at 3.46 Å", "Ru": "6 Al at 2.57 Å and 3 Sc at 2.79 Å", "Al": "2 Ru at 2.57 Å, 2 Ge at 2.61 Å, 2 Al at 2.70 Å and 6 Sc (2 at 3.08 and 4 at 3.17 Å)", "Ge": "3 Al at 2.61 Å and 6 Sc at 2.86 Å"}, "shortest_distances_of_other_pairs_Å": {"Ge–Ge": 3.84}, "lowest_mixture_of_other_formulas": [{"formula": "Sc11Al2Ge8", "space_group": "I4/mmm", "share_of_atoms": 0.583, "formation_energy_eV_per_atom": -0.882, "structure_is_from": "the Materials Project"}, {"formula": "RuAl2", "space_group": "Fddd", "share_of_atoms": 0.333, "formation_energy_eV_per_atom": -0.769, "structure_is_from": "the Materials Project"}, {"formula": "ScAl2", "space_group": "Fd-3m", "share_of_atoms": 0.083, "formation_energy_eV_per_atom": -0.53, "structure_is_from": "the Materials Project"}], "energy_above_that_mixture_meV_per_atom": -34}, "notes_on_the_results": {"notes": ["The relaxed crystal is itself among the listed phases, one from Alexandria.", "No lower state came from starting with parallel spins.", "It has no gap, as the valence and conduction bands overlap, by at least 0.40 eV."]}, "run_times": {"relaxation_and_ground_state": ["The learned potential PET-MAD, first guess at the structure, which DFT may not use (9 atoms): 8 s on 4 vCPUs (AMD EPYC).", "r²SCAN single point, 5 runs (9 atoms): from 9 s (243 k-points, light settings) to 17 s (768 k-points) on 4 vCPUs (AMD EPYC), summing to 65 s.", "r²SCAN relaxation (9 atoms, 324 k-points, 5 steps): 21 s on 4 vCPUs (AMD EPYC).", "r²SCAN single point with band energies, 3 runs (9 atoms, 360 k-points): from 11 s (bands at 15 k-points) to 21 s (bands at 134 k-points) on 4 vCPUs (AMD EPYC), summing to 45 s.", "r²SCAN single point with band energies (9 atoms, 360 k-points, bands at 409 k-points): 15 s on 16 vCPUs (AMD EPYC).", "Together these used 13 vCPU-minutes."]}}